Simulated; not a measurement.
{"formula": "NaH", "space_group": "Fm-3m", "property": "relaxed structure and ground state", "method": {"name": "rev-vdW-DF2", "program": "VASP 6.6.1", "in_general": "The crystal is relaxed with density functional theory in VASP, a plane-wave PAW code, using rev-vdW-DF2, a nonlocal van der Waals functional, with spin. DFT starts from a learned potential's guess (PET-MAD or PET-OMat) where that lies near the starting structure, and from the starting structure too where the guess goes far. A few collinear magnetic orders are tried wherever a moment survives, and the relaxation keeps the starting symmetry unless such an order lowers it. All this is at 0 K, for perfectly ordered crystals, without zero-point energy, spin–orbit coupling or a Hubbard U. VASP gives the energies, forces and stresses, and our own optimiser moves the atoms and the cell, with the stress corrected for the finite cutoff."}, "structure": {"cell": {"a": 4.811}, "sites": [["Na", "4a", 0, 0, 0], ["H", "4b", 0.5, 0.5, 0.5]], "relaxed_in": "rev-vdW-DF2", "starting_structure": "a measured one from the Crystallography Open Database", "before_relaxation": {"space_group": "Fm-3m", "cell": {"a": 4.88}, "sites": [["Na", "4a", 0, 0, 0], ["H", "4b", 0.5, 0.5, 0.5]]}}, "values": {"volume_Å3_per_atom": 13.92, "density_g_per_cm3": 1.43, "formation_energy_eV_per_atom": -0.259, "band_gap_eV": 3.85, "least_direct_gap_eV": 4.7, "magnetic_order": "none"}, "measured": ["Measured at an unlisted temperature: a = 4.880 Å (Wyckoff, Crystal Structures, volume 1, 1963; COD 9008680). The relaxed volume is 4.2% smaller."], "notes_on_the_results": {"notes": ["Relaxed NaH: space group Fm-3m, 2 atoms in the primitive cell, 13.92 Å³ per atom, 1.43 g/cm³", "Neighbours: Na has 6 H at 2.41 Å [NaH₆ octahedron]. H has 6 Na at 2.41 Å. The shortest Na–Na distance is 3.40 Å.", "Formation energy: −0.259 eV per atom, from bcc Na (space group Im-3m) and H₂ molecules.", "Magnetism: no moments survive from a start with parallel spins.", "Band gap (rev-vdW-DF2): 3.85 eV, indirect, from W to L. The least direct gap is 4.70 eV, at L."]}, "run_times": {"this_calculation": ["VASP, rev-vdW-DF2 single point, 2 runs (2 atoms): 7 s (9×9×9 k-mesh) and 9 s (6×6×6 k-mesh, spin-polarised, light settings) on 16 vCPUs (Intel Xeon).", "The learned potential PET-OMat, finite-difference Hessian to precondition DFT's relaxation (2 atoms): 9 s on 4 vCPUs (AMD EPYC).", "VASP, rev-vdW-DF2 relaxation (2 atoms, 6×6×6 k-mesh, 3 steps): 21 s on 16 vCPUs (Intel Xeon).", "VASP, rev-vdW-DF2 single point with band energies (2 atoms, 7×7×7 k-mesh, bands at 80 k-points): 11 s on 16 vCPUs (AMD EPYC).", "Together these used 13 vCPU-minutes."]}}